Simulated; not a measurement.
{"formula": "Sc3Ru2Zn", "space_group": "P4/mmm", "property": "electron–phonon coupling and superconductivity", "method": {"name": "Harmonic phonons and their coupling to the electrons by linear response in r²SCAN, without spin–orbit coupling, and then the isotropic Eliashberg equations, with an assumed μ* of 0.13, the conventional value (arXiv:cond-mat/9604124), which we take at the phonons' root mean square energy", "program": "dft", "known_error": "In our tests on 39 superconductors it gave 0.3 to 5.5 times the measured transition temperature, and typically 1.3 times, on 20 its λ was typically 1.5 times the value inferred from experiment, and a few metals that hardly superconduct, or don't, got transitions of up to 12 K."}, "notes": ["The mesh of phonons stands for a supercell 13 Å wide. The electrons' smearing of 0.4 eV, with which the phonons were calculated, can hide a weak charge-density wave. For the sums over the Fermi surface, the phonons and their coupling were interpolated onto a much denser mesh.", "The anisotropic transition temperature is from equations that let the gap vary over the Fermi surface, and follow the density of states away from the Fermi level.", "With an eighth of the points on the mesh for the Fermi surface, λ comes out within 1%. The full mesh's density of states is within 3% of the converged one. The phonons' own mesh wasn't refined. At q = (0, 0, 0.5), q = (0.5, 0, 0.5) and q = (0.5, 0.5, 0.5) in the reciprocal axes of the cell that is given, where a distortion would double the primitive cell, the phonons are merely interpolated, so an instability there could be missed.", "A transition temperature of zero means that none was found down to 0.1 K."], "structure": {"cell": {"a": 3.243, "c": 9.749}, "sites": [["Sc", "1a", 0, 0, 0], ["Sc", "2g", 0, 0, 0.3168], ["Ru", "2h", 0.5, 0.5, 0.1666], ["Zn", "1d", 0.5, 0.5, 0.5]], "relaxed_in": "r²SCAN", "starting_structure": "a calculated one, made by putting other elements into a structure from the Materials Project or the Crystallography Open Database and relaxing it with the learned potential PET-OMat"}, "values": {"electron_phonon_coupling_lambda": 0.35, "lambda_by_the_element_that_moves": {"Sc": 0.14, "Ru": 0.09, "Zn": 0.12}, "three_lowest_branches_share_of_lambda_percent": 43, "most_strongly_coupled_share_of_the_zone_that_gives_half_of_lambda_percent": 43, "superconducting_temperature_K": 0.0, "superconducting_temperature_at_other_mu_star_K": {"0.10": 0.29, "0.16": 0}, "superconducting_temperature_anisotropic_K": 0.24, "sommerfeld_coefficient_with_phonon_enhancement_mJ_per_K2_per_mol_of_formula_units": 12, "states_of_both_spins_at_fermi_level_per_eV_per_atom": 0.62, "plasma_energy_eV": 5.8, "root_mean_square_fermi_speed_1e6_m_per_s": 0.59, "coupling_weighted_logarithmic_mean_phonon_energy_meV": 16, "coupling_weighted_root_mean_square_phonon_energy_meV": 20, "lambda_times_mean_square_phonon_energy_meV2": 140, "phonon_energy_below_which_half_of_lambda_lies_meV": 16, "highest_phonon_energy_meV": 39}, "ground_state": {"method": "r²SCAN", "program": "dft", "energy_above_hull_meV_per_atom": 1, "magnetic_order": "none"}, "run_times": {"this_property": ["r²SCAN single point, 2 runs (6 atoms): 7 s (100 k-points) and 22 s (864 k-points) on 4 vCPUs (Intel Xeon).", "r²SCAN relaxation (6 atoms, 384 k-points, 4 steps): 9 s on 4 vCPUs (Intel Xeon).", "r²SCAN DFPT electron–phonon coupling with its ground state, Boltzmann resistivity and Eliashberg equations (6 atoms, 432 k-points, 16-point q-mesh, 8,192-point fine k- and q-mesh): 20 min on 60 vCPUs (Intel Xeon).", "Together these used 20 vCPU-hours."]}}